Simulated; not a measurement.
{"formula": "CaFe2F10", "space_group": "Pc", "property": "magnetic ground state among collinear orders", "method": {"name": "r²SCAN+U (U = 2.5 eV on Fe)", "program": "dft", "known_error": "On oxides and halides with a U in our tests, it told rightly whether a magnet has a net moment or is an antiferromagnet in 158 of 184, missed measured ordered moments by 0.3 μB on average, and gave an order to 10 of 11 that really have none. Its competing phases and elements may have used one too. Put on one zero, their energies agreed within 0.13 meV per atom in nine of ten, but about one magnetic run in fifty ended in another state."}, "notes": ["The moments are spins alone, and a site's is that within a sphere whose radius is about 0.4 of its atom's shortest bond.", "A label such as Fe1 counts that element's sites, in the structure's order.", "In our tests on five chlorides and bromides, the gap in r²SCAN with a U was up to 1.5 eV too narrow. We have tested no fluoride, whose gap may be several eV too narrow."], "caution": "Some of these results are doubtful; see the notes after them.", "structure": {"cell": {"a": 5.332, "b": 9.902, "c": 7.626, "beta": 111.4}, "sites": [["Ca", "2a", 0, 0.2354, 0], ["Fe", "2a", 0.3495, 0.0082, 0.3514], ["Fe", "2a", 0.5781, 0.498, 0.6271], ["F", "2a", 0.0707, 0.1236, 0.2931], ["F", "2a", 0.119, 0.1272, 0.7597], ["F", "2a", 0.2952, 0.4019, 0.5893], ["F", "2a", 0.3278, 0.0545, 0.092], ["F", "2a", 0.3734, 0.3537, 0.0296], ["F", "2a", 0.5686, 0.1378, 0.4524], ["F", "2a", 0.5816, 0.4496, 0.3788], ["F", "2a", 0.628, 0.1045, 0.8846], ["F", "2a", 0.7944, 0.3586, 0.7378], ["F", "2a", 0.8687, 0.3984, 0.1611]], "relaxed_in": "r²SCAN+U (U = 2.5 eV on Fe)", "starting_structure": "a calculated one from the Materials Project"}, "values": {"magnetic_order": "antiferromagnetic", "kind_of_order_is_decided_in_this_method": true, "net_moment_μB_per_formula_unit": 0.0, "site_moments_μB": {"Fe1": [3.2, -3.2], "Fe2": [3.2, -3.2], "F1": [0.03, -0.03], "F5": [0.03, -0.03], "F6": [0.05, -0.05], "F8": [0.05, -0.05], "F9": [0.04, -0.04]}, "list_of_orders": [{"order": "spins opposed in all of the Fe2–Fe2 pairs at 3.79 Å, all of the Fe1–Fe1 pairs at 3.79 Å, none of the Fe1–Fe2 pairs at 5.24 Å, none of the Fe2–Fe2 pairs at 5.27 Å and all at 5.30 Å", "energy_meV_per_magnetic_atom": -48}, {"order": "spins opposed in all of the Fe2–Fe2 pairs at 3.79 Å, all of the Fe1–Fe1 pairs at 3.79 Å, all of the Fe1–Fe2 pairs at 5.24 Å, all of the Fe2–Fe2 pairs at 5.27 Å and none at 5.30 Å", "energy_meV_per_magnetic_atom": -48}, {"order": "the ground state's order (spins opposed in all of the Fe2–Fe2 pairs at 3.79 Å, all of the Fe1–Fe1 pairs at 3.79 Å, none of the Fe1–Fe2 pairs at 5.24 Å, all of the Fe2–Fe2 pairs at 5.27 Å and none at 5.30 Å)", "energy_meV_per_magnetic_atom": -48}, {"order": "parallel spins", "energy_meV_per_magnetic_atom": 0}]}, "ground_state": {"method": "r²SCAN+U", "program": "dft", "energy_above_hull_meV_per_atom": 8}, "notes_on_the_results": {"notes": ["By their coarse meshes of k-points, the list's energies can be several meV off.", "Spins are opposed in all of the Fe2–Fe2 pairs at 3.81 Å and in all of the Fe1–Fe1 pairs at 3.82 Å. The spins form alternating (1 0 −1) layers, 2.5 Å apart. The pairs that F bridges at over 140° are Fe–F–Fe at 3.81 Å (148 to 151°), all opposed.", "This is the lowest state found from 19 collinear starts. The list's distances and energies, per Fe, are from rougher runs with fewer k-points, on the structure relaxed from parallel spins. With the two compared states relaxed and with the full k-points, this state lies 52 meV per Fe below parallel spins. The order that is lowest in the list has no final run to set against this one, so the pattern of the opposed spins is in doubt. The list leaves out further states, from −48 up.", "The electrons with a U may settle in several states, and this is the lowest that a search found in this cell."]}}